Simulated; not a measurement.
{"formula": "MnScInS4", "space_group": "Imma", "property": "Bader charges", "method": {"name": "r²SCAN, with Bader's analysis of the density", "program": "our DFT code", "known_error": "In our tests on over 100 crystals, our DFT code's and VASP's mean charges of an element differed by 0.01 e in the median, and by about 0.3 e at most, in perchlorates, where our DFT code's match a calculation with all the electrons."}, "notes": ["A Bader charge is not an oxidation state: in a salt it's usually smaller, and in an alloy it also counts how the atoms share the space.", "Our own script averages the atoms' charges, and gives any maximum of the density on a bond between two like atoms of a non-metal or metalloid to those atoms.", "Electrons between the atoms, as in an electride, count as an atom's unless the density has a maximum there.", "The remaining notes are on the crystal's structure and ground state.", "r²SCAN can give a metal moments that are too large, or that the real one lacks, and can choose the wrong order."], "caution": "The crystal's structure or ground state is in some doubt; see the notes after the results.", "structure": {"cell": {"a": 7.502, "b": 7.579, "c": 10.731}, "sites": [["Mn", "4c", 0.25, 0.25, 0.25], ["Sc", "4a", 0, 0, 0], ["In", "4e", 0, 0.25, 0.6342], ["S", "8h", 0, 0.0216, 0.2397], ["S", "8i", 0.2352, 0.25, 0.0067]], "relaxed_in": "r²SCAN", "starting_structure": "a calculated one from the Alexandria database"}, "values": {"mean_charges_e": {"Mn": 1.31, "Sc": 1.9, "In": 1.38, "S": -1.15}, "mean_basin_volumes_Å3": {"Mn": 11.4, "Sc": 10.1, "In": 19.2, "S": 28.0}}, "ground_state": {"method": "r²SCAN", "program": "our DFT code", "energy_above_hull_meV_per_atom": 27, "magnetic_order": "antiferromagnetic"}, "notes_on_the_results": {"notes": ["The remaining notes are on the crystal's structure and ground state.", "The ground state's bands, in r²SCAN, touch or overlap only slightly, and that functional can close a real gap."]}, "run_times": {"this_property": ["Our DFT code, r²SCAN single point with Bader charges (28 atoms, 150 k-points, spin-polarised): 62 s on 16 vCPUs (AMD EPYC)."]}}